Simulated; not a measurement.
{"fragment": "TiCl2", "formula": "TiCl2", "face": "C54-TiSi₂(111)", "about": "Part of a network of reactions for the thermal atomic layer deposition of TiSi2 on itself. The slab was cut from the crystal at rev-vdW-DF2's lattice (a = 4.805, b = 8.267, c = 8.541 Å), and is 6.9 Å thick, with its lowest 42% of atoms held and Si outermost. In rev-vdW-DF2 it had the lowest surface energy of 26 endings of 9 low-index faces that aren't polar, each in its smallest cell, at chemical potentials midway between those of the film's equilibria with its two neighbouring solids. In rev-vdW-DF2's tests of this slab with Cl, CO and an adatom, a finer k-mesh than the energies' moved an energy of adsorption by up to 0.01 eV (1.1%), a wider cell (where the site was the same) by 0.006 eV (0.5%), and more held layers by 0.04 eV (3.5%), where the percentages are of those energies' mean size. The film is taken to be this form of the crystal, though it may grow in another, or be amorphous.", "method": "Plane-wave PAW DFT. rev-vdW-DF2 made the structures and vibrations, from starts that learned potentials proposed, and r²SCAN+rVV10, optB88-vdW and RPBE are single points on those structures. optB88-vdW is close kin to rev-vdW-DF2, so their agreement shows little, and RPBE has no dispersion, so it binds large fragments too weakly. A star marks what is adsorbed. Each fragment is alone in its cell on a clean face, where a film that grows is crowded and rough. Energies are electronic, with no zero-point energy unless they say so. The slab is Ti24Si48, with its lowest 30 atoms held, in a cell of 1.36 nm² by 22.5 Å, with a dipole correction. Its k-mesh is 2×2 shifted for structures and 3×3 for energies, which are extrapolated from a Gaussian smearing of 0.2 eV. Each energy had a search for lower electronic states. rev-vdW-DF2's also tested for a magnet, and the other methods have spin only where it found one. Free molecules and solids were relaxed in rev-vdW-DF2 too, in cells and meshes of their own, and each method has one cutoff for them and the slab. Atoms count as bonded within 1.22 times the sum of their covalent radii plus 0.1 Å, and hollows of different stacking aren't told apart. Wavenumbers are with the slab held still, so by the reduced mass the stretch of a bond to one of its atoms is too low, by up to about half where that atom is much the lighter.", "search": "The learned potential PET-MAD relaxed 112 starts, which were made by docking it at random sites. It then tried 64 changes to the lowest. Another learned potential relaxed 144 more starts. DFT relaxed 5 of the proposed structures.", "known_errors": ["Against 9 binding energies of H, O and small molecules on Ru, Rh and Ir, derived from measurements, the mean absolute error was 0.33 eV (29% of the mean size) in rev-vdW-DF2, 0.49 (43%) in r²SCAN+rVV10, 0.33 (29%) in optB88-vdW and 0.29 (25%) in RPBE. In rev-vdW-DF2, all of them were too strong. RPBE's error is mostly that of NH₃ and two alkanes, which it binds too weakly or not at all. In rev-vdW-DF2, 7 differences between them of over 0.2 eV (0.61 on average) were 25% off, and 100% had the right sign. So rev-vdW-DF2 missed our pass mark (0.2 eV and 25%, with differences under 50% off and 85% right in sign). Trends between faces are barely tested. No measured case had a halogen, a precursor or a large ligand, or was on Mo or a compound.", "In all 26 whole reactions that were checked against tabulated enthalpies (of metal halides, carbonyls and RuO₄), all four methods put the way from the gaseous precursor to the film too far uphill, by a mean 1.6 to 1.9 eV a molecule (47% to 57% of the mean size). Their spread doesn't show this error, and how it's shared among the steps is unknown.", "A random 75 early fragments were searched again, about three times as hard and from another seed. In rev-vdW-DF2 that found a state over 0.1 eV lower (3% of a mean formation energy) in 6 of them, by at most 0.8 eV. The larger ones among them had had about 50 to 65 starts on PET-MAD, where later ones have 112."], "formation_energy_eV": {"reaction": "Ti(solid) + 2 HCl(g) → TiCl2* + H2(g)", "rev-vdW-DF2": -3.56, "r²SCAN+rVV10": -3.73, "optB88-vdW": -3.69, "RPBE": -2.88, "range": "0.85 eV, 25% of their mean size (0.17 eV without RPBE)", "signs": "agree"}, "in_rev-vdW-DF2": {"bonded": "Ti to 4 Si and 2 Ti; Cl to 1 Ti", "bonds_to_the_slab_Å": {"Ti1–Si(s)": [2.64, 2.75, 2.81, 2.9], "Ti1–Ti(s)": [2.77, 3.4], "Cl2–Ti(s)": [2.72]}, "own_bonds_Å": {"Ti1–Cl2": 2.38, "Ti1–Cl3": 2.24}, "bader_charge_e": 0.19, "bader_charges_e": {"Ti1": 1.39, "Cl2": -0.62, "Cl3": -0.58}, "work_function_eV": {"clean": 4.68, "with_it": 5.08}, "d_band_centre_of_the_bonded_atoms_when_clean_eV": 1.08, "largest_move_of_a_slab_atom_Å": 0.25, "wavenumbers_cm-1": "47 54 77 91 124 158 168 284 402", "poses_and_their_eV_above_it_on_the_structures_mesh": [["Ti to 4 Si and 2 Ti; Cl to 1 Ti", 0.0], ["Ti to 4 Si and 2 Ti; Cl to 1 Ti", 0.17]], "structure_Å": "Ti1 0.00 0.00 0.88; Cl2 -2.03 -0.92 1.72; Cl3 1.10 0.53 2.75; Ti(s) 0.08 0.04 -1.90; Ti(s) -2.85 -0.63 -0.86; Si(s) -0.88 -2.19 -0.79; Si(s) 1.82 1.60 -0.55; Si(s) 1.35 -2.26 0.09; Si(s) -1.79 1.73 0.00"}, "doubts": ["Some of these results are doubtful; see the notes after them."], "notes_on_the_results": {"doubts": ["In DFT 1 of its 5 starts didn't stay whole, and the lowest of those became TiCl* + Cl*, so this minimum may be a high and short-lived one, whose energy is no guide to how strongly the face binds it."]}, "run_times": ["a search for a fragment's poses with the learned potential PET-MAD (75 atoms): 422 s on 16 vCPUs (AMD EPYC).", "relaxations with a learned potential, and not DFT (75 atoms): 16 s on one shared H100.", "rev-vdW-DF2 relaxation of a slab, 6 runs (72 to 75 atoms): 25 to 210 s each on 16 vCPUs (AMD EPYC).", "rev-vdW-DF2 single point on a slab, with a search for lower electronic states, 3 runs (72 to 75 atoms): 15 to 270 s each on 16 vCPUs (AMD EPYC).", "r²SCAN+rVV10 single point on a slab, with a search for lower electronic states, 2 runs (72 to 75 atoms): 68 to 129 s each on 16 vCPUs (AMD EPYC).", "optB88-vdW single point on a slab, with a search for lower electronic states, 2 runs (72 to 75 atoms): 23 to 45 s each on 16 vCPUs (AMD EPYC).", "RPBE single point on a slab, with a search for lower electronic states, 2 runs (72 to 75 atoms): 31 to 34 s each on 16 vCPUs (AMD EPYC).", "rev-vdW-DF2 force constants of an adsorbate by finite differences in the DFT code (75 atoms): 177 s on 16 vCPUs (AMD EPYC)."]}